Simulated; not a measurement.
{"formula": "La2CuAu3Al4", "space_group": "P-4m2", "property": "Bader charges", "method": {"name": "r²SCAN, with Bader's analysis of the density", "program": "our DFT code", "known_error": "In our tests on over 100 crystals, our DFT code's and VASP's mean charges of an element differed by 0.01 e in the median, and by about 0.3 e at most, in perchlorates, where our DFT code's match a calculation with all the electrons."}, "notes": ["Sites are numbered by element in the order of the structure's list, and are given only where an element's atoms differ by 0.05 e or more.", "A Bader charge is not an oxidation state: in a salt it's usually smaller, and in an alloy it also counts how the atoms share the space.", "Our own script averages the atoms' charges, and gives any maximum of the density on a bond between two like atoms of a non-metal or metalloid to those atoms.", "Electrons between the atoms, as in an electride, count as an atom's unless the density has a maximum there.", "The values leave out spin–orbit coupling."], "values": {"mean_charges_e": {"La": 1.59, "Cu": -0.98, "Au": -2.69, "Al": 1.47}, "charges_of_unlike_sites_e": {"Au1": -2.21, "Au2": -2.92, "Al1": 1.58, "Al2": 1.59, "Al3": 1.35}, "mean_basin_volumes_Å3": {"La": 22.2, "Cu": 20.3, "Au": 33.1, "Al": 9.8}}, "structure": {"cell": {"a": 4.408, "c": 10.468}, "sites": [["La", "2g", 0, 0.5, 0.2453], ["Cu", "1a", 0, 0, 0], ["Au", "1b", 0.5, 0.5, 0], ["Au", "2g", 0, 0.5, 0.632], ["Al", "1c", 0.5, 0.5, 0.5], ["Al", "1d", 0, 0, 0.5], ["Al", "2g", 0, 0.5, 0.8768]], "relaxed_in": "r²SCAN", "starting_structure": "a calculated one from the Alexandria database"}, "ground_state": {"method": "r²SCAN", "program": "our DFT code", "energy_above_hull_meV_per_atom": 3, "magnetic_order": "none"}, "run_times": {"this_property": ["Our DFT code, r²SCAN single point with Bader charges (10 atoms, 432 k-points): 60 s on 4 vCPUs (AMD EPYC)."]}}